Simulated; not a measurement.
{"formula": "SrAu2F8", "space_group": "I422", "property": "Seebeck coefficient against doping and temperature", "of": {"carriers": "electrons"}, "method": {"name": "Boltzmann equation at a constant relaxation time, on r²SCAN's bands with spin–orbit coupling", "program": "The DFT code and BoltzTraP2 26.3.1", "known_error": "In our only tests with gaps over 1 eV in r²SCAN, on three oxides and TiCoSb, whose gaps reach 2.2 eV, it fell short of all 14 measured coefficients, typically by a third."}, "notes": ["BoltzTraP2 interpolated the bands from 58 k-points that symmetry leaves distinct, and misses further points near the edges by about 1 meV.", "Each mass is that of one parabolic band with as many electrons and the same conductivity or Seebeck coefficient.", "The values without an axis are for grains of all orientations side by side.", "While one sign of carrier conducts, the coefficient depends on how the relaxation time changes with energy, and not on its length. The second set of values has scattering in proportion to the density of states, which in doped crystals missed measurements by more, nearly always falling short, and sometimes had the wrong sign.", "Doping only moves the Fermi level in the static crystal's bands, which is crude at 10²¹ per cm³. Phonon drag and polarons are left out, and whether the crystal can be so doped or so heated isn't calculated.", "The remaining notes are on the crystal's structure and ground state.", "In our tests on compounds of Rh, Ir, Pd, Pt or Au with oxygen or a halogen, the gap in r²SCAN was typically 30 to 50% narrower than HSE06's, which may itself be too wide."], "caution": "Some of these results are doubtful; see the notes after them.", "values": {"net_doping_per_cm3": [1e+18, 1e+19, 1e+20, 1e+21], "seebeck_coefficient_microvolt_per_K": {"300 K": [-710, -512, -316, -132], "600 K": [-785, -587, -389, -194], "900 K": [-819, -620, -422, -223]}, "seebeck_coefficient_with_scattering_by_density_of_states_microvolt_per_K": {"300 K": [-647, -449, -254, -78], "600 K": [-734, -536, -338, -144], "900 K": [-779, -581, -383, -185]}, "seebeck_coefficient_by_axis_microvolt_per_K": {"a": {"300 K": [-713, -515, -318, -135], "600 K": [-788, -590, -392, -196], "900 K": [-820, -622, -423, -224]}, "c": {"300 K": [-708, -510, -314, -131], "600 K": [-784, -585, -387, -192], "900 K": [-818, -620, -421, -223]}}, "conductivity_over_relaxation_time_1e18_per_ohm_m_s": {"300 K": [0.0077, 0.077, 0.76, 6.6], "600 K": [0.0046, 0.046, 0.45, 4.0], "900 K": [0.003, 0.03, 0.3, 2.7]}, "conductivity_over_relaxation_time_by_axis_1e18_per_ohm_m_s": {"a": {"300 K": [0.0044, 0.044, 0.43, 3.8], "600 K": [0.0027, 0.027, 0.26, 2.3], "900 K": [0.0018, 0.018, 0.17, 1.6]}, "c": {"300 K": [0.014, 0.14, 1.4, 12], "600 K": [0.0084, 0.084, 0.83, 7.3], "900 K": [0.0054, 0.054, 0.54, 4.9]}}, "fermi_level_above_the_conduction_band_bottom_eV": {"300 K": [-0.15, -0.09, -0.03, 0.04], "600 K": [-0.37, -0.25, -0.13, -0.01], "900 K": [-0.62, -0.44, -0.26, -0.07]}, "conductivity_mass_in_electron_masses": {"300 K": [3.6, 3.6, 3.7, 4.3], "600 K": [6.2, 6.2, 6.3, 7.1], "900 K": [9.4, 9.5, 9.5, 10]}, "seebeck_mass_in_electron_masses": {"300 K": [5.4, 5.4, 5.4, 5.1], "600 K": [4.8, 4.8, 4.8, 4.5], "900 K": [4.1, 4.1, 4.1, 3.9]}, "highest_power_factor_over_relaxation_time_1e10_W_per_m_K2_s": {"300 K": 12, "600 K": 15, "900 K": 14}, "doping_at_that_power_factor_per_cm3": {"300 K": 6e+20, "600 K": 1e+21, "900 K": 1e+21}, "seebeck_coefficient_at_that_power_factor_microvolt_per_K": {"300 K": -170, "600 K": -194, "900 K": -223}, "gap_of_these_bands_eV": 2.65}, "structure": {"cell": {"a": 5.729, "c": 11.086}, "sites": [["Sr", "2a", 0, 0, 0], ["Au", "4d", 0, 0.5, 0.25], ["F", "16k", 0.164, 0.3244, 0.8726]], "relaxed_in": "r²SCAN", "starting_structure": "a calculated one, made by putting other elements into a structure from the Materials Project or the Crystallography Open Database and relaxing it with the learned potential PET-OMat"}, "ground_state": {"method": "r²SCAN", "program": "dft", "energy_above_hull_meV_per_atom": 7, "magnetic_order": "none"}, "notes_on_the_results": {"notes": ["The bands have a gap of 2.65 eV, against a gap of 2.74 eV without spin–orbit coupling.", "Within 0.3 eV of their bottom, the conduction bands have minima at the zone-boundary point k = (0.5, 0.5, 0) (2 valleys) and at Γ (one valley, 0.17 eV higher). Here k is in the reciprocal axes of the conventional cell. Valleys with a barrier of under 15 meV between them count as one.", "The highest power factor is sought among the dopings of 10¹⁷ to 10²¹ per cm³ that give the coefficient the carriers' own sign, and leave the Fermi level within 0.5 eV of the gap. At 600 and 900 K it is still rising at one of those limits.", "The remaining notes are on the crystal's structure and ground state.", "The crystal lies 7 meV per atom above another structure of this formula, one built by analogy with a form of BaAu₂F₈, in space group I-4."]}, "run_times": {"this_property": ["r²SCAN+SOC single point with band energies, 2 runs (11 atoms, 75 k-points): 13 s (bands at 27 k-points) and 17 s (bands at 59 k-points) on 16 vCPUs (AMD EPYC).", "BoltzTraP2, band interpolation and Boltzmann transport (11 atoms, 16 bands, 58 irreducible k-points): 6 s on 4 vCPUs (AMD EPYC).", "BoltzTraP2, band interpolation and search for valleys (11 atoms, 16 bands, 58 irreducible k-points): 2 s on 4 vCPUs (AMD EPYC).", "Together these used 8.5 vCPU-minutes."]}}